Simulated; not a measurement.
{"material": "amorphous Hf₀.₇Al₀.₃O₁.₈₅ on monolayer MoS₂", "family": "amorphous insulators on monolayer channels", "design": {"channel": "MoS2", "host": "Hf", "guest": "Al", "share": 0.3, "nitrogen": 0}, "what": "band alignment of amorphous Hf₀.₇Al₀.₃O₁.₈₅ and monolayer MoS₂, as the mean of 16 stacks", "method": "A stack is periodic, with one perfect trigonal prismatic sheet of 12 formula units between the two faces of a film of the insulator. The film was melted and quenched alone by the learned potential PET-MAD, with every mass set to 25 u, and four hydrogens on each face, which extra anions balance (two H₂O in an oxide). Restraints kept it within 21 Å, the anions apart, and each hydrogen on an anion near its face. That potential, with D3's dispersion, laid the sheet on the film and set the stack's height. Then r²SCAN+rVV10 relaxed its atoms for up to about eight steps at Γ, and r²SCAN at one other k-point lined up the sheet and the film's middle by the potentials at their atoms. The insulator's edges are medians over 6 cells of the glass alone, which PET-MAD quenched and r²SCAN relaxed. They are from PBE0 with 1/ε∞ of exact exchange, in one snapshot of PET-MAD's zero-point and 300 K vibrations. The sheet is cut from the 2H crystal, as r²SCAN+rVV10 relaxes that. Its edges are the free sheet's in HSE06, each moved as spin–orbit coupling moves r²SCAN's. The code is our DFT code, but for the crystal, the spin–orbit shifts and the glass's ε∞, which are VASP's. The optical permittivity is from r²SCAN in VASP.", "check_against_measurements": {"summary": "This method failed its check, against 20 barriers for holes by photoemission on MoS₂ and WS₂ of one or more layers. A change of insulator was 1.31 eV off (root mean square), where 0.5 was allowed and predicting no change gives 1.28. The values were 1.0 eV off, and the worst, one each of TiO₂ and ZnO, 2.5 eV. Three changes of channel on silica were 0.95 eV off, against 0.57. Six conduction edges by internal photoemission were from 0.4 eV too low to 1.4 eV too high. These figures are from before hydrogen was tethered to the anions in the melt. The channel's gap, which the barrier for electrons subtracts, is unchecked, as are the density, the permittivity and the bonds.", "properties": {}}, "caveats": ["The barriers rest on the dipoles of the film's faces, which the potential and the assumed amount of hydrogen set, and the standard errors leave that out. The potential feels no long-range field, and nothing keeps a film unpolarised. So a stack's barriers are for the film's middle, between faces whose own can differ by 2 eV. An insulator that is grown on a sheet may meet it quite differently, and its screening of the sheet's gap isn't included.", "A stack has a gap if r²SCAN gives it over 0.3 eV at its one k-point. The others are averaged in, and the mean is unsound if they are the majority.", "By our own rule, a cell is partly crystallised if its cations' strongest Bragg peak is over half a perfect crystal's. Glassy ones have 0.15 to 0.4 of it, and some lie between.", "The hybrid's gaps of these glasses can miss those of real films by about 2 eV either way. Silica's is 9.9 eV against a measured 8.9 (Afanas'ev and Stesmans, 2000).", "The quick quench leaves defects in some films, such as molecules of water, or silicon with under four anions."], "against_photoemission": "This very pair wasn't compared. In the check's Hf₀.₆₄Al₀.₃₆O₁.₈₂ on multilayer MoS₂, the barrier for holes is 0.34 eV below one group's measured value. This design may miss by another amount.", "percent_of_stacks_with_a_gap": 100.0, "channel_gap_ev": 2.088, "values": {"electron_barrier_ev": 2.3, "hole_barrier_ev": 1.988, "insulator_gap_ev": 6.376, "density_g_cm3": 7.587, "optical_permittivity": 3.76}, "standard_errors_of_sampling": {"electron_barrier_ev": 0.13, "hole_barrier_ev": 0.103, "insulator_gap_ev": 0.143, "density_g_cm3": 0.048, "optical_permittivity": 0.027}, "standard_deviation_between_stacks_ev": 0.355, "with_the_glass_edges_from": {"r2scan": {"electron_barrier_ev": 1.541, "hole_barrier_ev": 0.961}, "hse06": {"electron_barrier_ev": 1.898, "hole_barrier_ev": 1.683}, "dielectric_dependent_pbe0_at_rest": {"electron_barrier_ev": 2.32, "hole_barrier_ev": 2.172}}, "partly_crystallised_but_counted_with_the_rest": {"stacks": "0 of 16", "cells_of_the_glass": "0 of 6"}, "estimate_for_four_sheets": {"how": "No such stack was calculated. Four free sheets' edges are placed by the potentials at their outermost sheet's atoms, in the monolayer's line-up. They are from a 6×6 k-mesh, which can widen the gap by about 0.1 eV.", "electron_barrier_ev": 2.308, "hole_barrier_ev": 2.528, "channel_gap_ev": 1.541}, "definitions": "The barrier for holes is the channel's valence edge less the insulator's, and that for electrons is the insulator's conduction edge less the channel's. By our own rule, the glass's valence edge passes over one filled level for every 20 anions, which in oxides usually puts it 0.2 to 0.7 eV under the highest, and with nitrogen can put it further. Its conduction edge passes over up to as many empty levels that are spread over fewer than ten atoms.", "run_times": ["r²SCAN and HSE06 on the channel in our DFT code, 2 runs (3 to 12 atoms): 8 to 30 s each on 16 vCPUs (AMD EPYC, Intel Xeon).", "melt, quench and vibrations of the glass with PET-MAD, 6 runs (114 atoms): 2,317 to 2,909 s each on 4 vCPUs (AMD EPYC).", "r²SCAN relaxation of the glass in our DFT code, 6 runs (114 atoms): 196 to 564 s each on 16 vCPUs (AMD EPYC, Intel Xeon).", "levels of the glass in our DFT code, once with HSE06 and twice with dielectric-dependent PBE0, 6 runs (114 atoms): 466 to 752 s each on 16 vCPUs (AMD EPYC).", "melt and quench of the film with PET-MAD, 16 runs (126 atoms): 945 to 2,497 s each on 4 vCPUs (AMD EPYC, Intel Xeon).", "relaxation of the sheet on the film with PET-MAD and D3, 16 runs (162 atoms): 515 to 1,182 s each on 4 vCPUs (AMD EPYC).", "r²SCAN+rVV10 relaxation of the stack in our DFT code, 16 runs (162 atoms): 81 to 171 s each on 16 vCPUs (AMD EPYC, Intel Xeon)."]}